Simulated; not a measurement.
{"formula": "Ni4FeS4", "space_group": "I-42m", "property": "relaxed structure and formation energy", "method": {"name": "r²SCAN", "program": "dft", "known_error": "On magnetic metals in our tests, it missed measured formation enthalpies by 0.08 eV per atom and volumes by 2% on average. Its competing phases and elements may have used any of our builds. Put on one zero, their energies agreed within 0.13 meV per atom in nine of ten, but about one magnetic run in fifty ended in another state."}, "notes": ["A learned potential took the relaxation's first steps, and DFT finished it. No distortion of lower symmetry was looked for, except any that an order of spins or orbitals brings, so the crystal may be unstable against one.", "The hull is built from a list of measured and predicted phases of these elements, in the same method. Most of those were relaxed by a learned potential and then loosely by DFT, which in a few left the potential's cell as it was.", "In our tests the cohesive energies of 22 transition metals missed by 0.4 eV per atom on average, and a compound carries its elements' errors in proportion.", "The states at the Fermi level are averaged over about 0.1 eV.", "A label such as Ni1 counts that element's sites, in the structure's order.", "Our list of phases has no other structure of this formula, so none was compared.", "r²SCAN can give a metal moments that are too large, or that the real one lacks, and can choose the wrong order."], "values": {"formation_energy_eV_per_atom": -0.414, "energy_above_hull_meV_per_atom": 56, "cohesive_energy_eV_per_atom": 4.31, "band_gap_eV": 0.0, "states_at_fermi_level_per_eV_per_atom": 0.6, "unenhanced_sommerfeld_coefficient_mJ_per_K2_per_mol_of_atoms": 1.41, "density_g_per_cm3": 5.17, "volume_Å3_per_atom": 14.94, "magnetic_order": "ferrimagnetic", "kind_of_order_is_decided_in_this_method": true, "net_moment_μB_per_formula_unit": 0.09, "dimensions_of_bonding": 3, "is_polar": false, "nearest_neighbours_Å": {"Ni–S": 2.2, "Fe–S": 2.23}, "neighbours": {"Ni1": "4 S at 2.23 Å and 2 Fe at 2.57 Å [NiS₄ tetrahedron]", "Ni2": "4 S (2 at 2.20 and 2 at 2.22 Å) and 1 Fe at 2.57 Å [NiS₄ tetrahedron]", "Fe": "4 S at 2.23 Å and 6 Ni at 2.57 Å [FeS₄ tetrahedron]", "S": "4 Ni (1 at 2.20, 1 at 2.22 and 2 at 2.23 Å) and 1 Fe at 2.23 Å"}, "shortest_distances_of_other_pairs_Å": {"Ni–Ni": 3.61}, "lowest_mixture_of_other_formulas": [{"formula": "Ni3S2", "space_group": "R32", "share_of_atoms": 0.556, "formation_energy_eV_per_atom": -0.432, "structure_is_from": "the Materials Project"}, {"formula": "FeS", "space_group": "P4/nmm", "share_of_atoms": 0.222, "formation_energy_eV_per_atom": -0.55, "structure_is_from": "the Materials Project"}, {"formula": "NiS", "space_group": "P6_3/mmc", "share_of_atoms": 0.222, "formation_energy_eV_per_atom": -0.486}], "energy_above_that_mixture_meV_per_atom": 56}, "structure": {"cell": {"a": 5.131, "c": 10.215}, "sites": [["Ni", "4c", 0, 0.5, 0], ["Ni", "4e", 0, 0, 0.2513], ["Fe", "2a", 0, 0, 0], ["S", "8i", 0.2495, 0.2495, 0.3738]], "relaxed_in": "r²SCAN", "before_relaxation": {"source": "a calculated one from the Open Quantum Materials Database", "space_group": "I-42m", "cell": {"a": 5.068, "c": 10.269}, "sites": [["Ni", "4c", 0, 0.5, 0], ["Ni", "4e", 0, 0, 0.2453], ["Fe", "2a", 0, 0, 0], ["S", "8i", 0.247, 0.247, 0.3746]]}}, "notes_on_the_results": {"notes": ["Through its 4 S, Ni1 shares edges with 2 Fe, and corners with 12 Ni (Ni–S–Ni 109°). Through its 4 S, Ni2 shares an edge with 1 Fe, and corners with 12 Ni (Ni–S–Ni 109 to 110°) and 2 Fe. Through its 4 S, Fe shares edges with 6 Ni, and corners with 4 Ni.", "The formation energy is relative to ferromagnetic fcc Ni, ferromagnetic bcc Fe and orthorhombic S₈.", "The relaxed crystal is itself among the listed phases, one from OQMD."]}, "run_times": {"relaxation_and_ground_state": ["The learned potential PET-OMat, first guess at the structure, which DFT may not use (9 atoms): 7 s on 4 vCPUs (AMD EPYC).", "r²SCAN single point, 3 runs (spin-polarised): from 1.7 min (9 atoms, 400 k-points, light settings) to 8.7 min (36 atoms, 98 k-points, light settings) on 4 vCPUs (Intel Xeon), summing to 13 min.", "r²SCAN relaxation (9 atoms, 288 k-points, spin-polarised, 6 steps): 14 s on 16 vCPUs (AMD EPYC).", "r²SCAN relaxation, 3 runs (spin-polarised): from 68 s (18 atoms, 150 k-points, 6 steps) to 4.4 min (36 atoms, 72 k-points, 5 steps) on 4 vCPUs (Intel Xeon), summing to 8.9 min.", "r²SCAN single point, 11 runs: from 10 s (9 atoms, 432 k-points, spin-polarised, light settings) to 2.8 min (36 atoms, 196 k-points, spin-polarised) on 4 vCPUs, summing to 8.6 min.", "r²SCAN single point, 7 runs (spin-polarised): from 14 s (18 atoms, 196 k-points, light settings) to 51 s (18 atoms, 256 k-points, light settings) on 16 vCPUs (AMD EPYC), summing to 3.7 min.", "r²SCAN single point (18 atoms, 216 k-points, spin-polarised, light settings): 4 s on one H100 GPU.", "r²SCAN single point with band energies, 3 runs (9 atoms, 800 k-points, spin-polarised): from 28 s (bands at 19 k-points) to 64 s (bands at 153 k-points) on 4 vCPUs, summing to 2.1 min.", "Together these used 3.2 vCPU-hours and 4 s of an H100."]}}